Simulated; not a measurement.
{"property": "core-level binding energies and their shifts (XPS)", "surface": "bare Ru(0001)", "species": "AsH3 (arsine), after a reaction on the surface. It is split into As (bonded to the surface's Ru) and 3 × H (bonded to the surface's Ru). Within the adsorbate 3 As–H bonds opened.", "structure_from": "r²SCAN+rVV10 in our DFT code relaxed it, after a search with a learned potential. That search was for the whole adsorbate and met this product on the way, so other products may lie lower, and the barrier to it wasn't calculated. In that functional it lies at -4.65 eV from the clean slab and the free adsorbate.", "series": ["Core levels of the products of the adsorption of the hydrides of Ge, As, Se and Br on bare Ru(0001), changing the element", "Core levels of the products of the adsorption of the hydrides of group 15 on bare Ru(0001), changing the element", "Core levels of the products of the adsorption of the compounds MH3 on bare Ru(0001), changing the central atom M", "Core levels of the products of the adsorption of AsH3 on the close-packed faces of bare metals, changing the metal", "Core levels of the products of the adsorption of AsH3 on the metals, nitrides and oxides that meet in selective deposition, changing the surface", "Core levels of the products of the adsorption of AsH3 on Ru(0001), changing how the surface is ended"], "slab": "The slab was cut from the bulk crystal, with 4 atomic layers. The lowest 2 are held at the bulk's places. Here its cell has 64 Ru, As and 3 H in all, on 1.01 nm², which makes 0.99 of the added species per nm².", "definition": "A binding energy is the energy that takes one electron out of that atom's core shell, with the other electrons relaxed and the nuclei held, as in the main line of an X-ray photoelectron spectrum (XPS). It counts from the Fermi level. For a shift from a gas, the clean face's work function is added. A shift is this line less the other, so that a positive one is a higher binding energy. Its initial-state part is the change in the depth of the shell's Kohn–Sham level without a hole, and its final-state part is the rest, which is negative where the hole is better screened. Satellites, multiplets and vibrations are left out.", "method": "Plane-wave PAW DFT in VASP 6.6.1, in r²SCAN, RPBE and PBEsol, all on that one structure, with a cutoff of 450 eV, real-space projectors, Gaussian smearing of 0.15 eV, a shifted 3×3 mesh, and the Coulomb kernel cut off across the vacuum. The PAW files are Ru, As_GW and H. Each energy is the difference of two self-consistent total energies, with and without the hole (ΔSCF). The hole is spherical and has no spin, and the rest of the core is frozen. The runs have no spin. The electron goes to the Fermi level. Our own classical correction, for a charge and its mirror image with the calculated dipole, takes out the repulsion of the hole's periodic images. Charges are Bader's, from critic2, and count the hole's own. They're only a rough guide to a shift, since a hole makes its atom's basin swell, and the border between two atoms of one element moves easily. So a species' gain of Bader electrons overstates what the hole draws from the slab, most of all where its atom is bonded to the surface. A bond here is a distance within about 0.4 Å of the sum of two covalent radii.", "scale": "The calculation gives only differences, so each functional is made to match one measured line of each element, which no shift depends on: As 3d5/2 at 41.7 eV from the Fermi level in arsenic (as given by the X-Ray Data Booklet); Ru 3d5/2 at 280 eV from the Fermi level in ruthenium (as given by the X-Ray Data Booklet).", "known_errors": "Our lab check was on faces of metals, clean and with atoms or small molecules. r²SCAN missed 19 measured shifts of the substrate's own top atoms by 0.07 eV on average, or 20% of their mean size (RPBE by 0.06 eV and PBEsol by 0.06 eV), and by 0.1 at most, and had the right sign in 15 of the 15 of 0.2 eV or more. It missed 34 binding energies by 0.20 eV on average, or 0.05% (RPBE by 0.26 eV and PBEsol by 0.27 eV), and by 0.7 at most. In a change of those from one species or surface to another it missed by 0.29 eV, or 23% of the changes' mean size. That met our own marks. It had no case like this one, with such a species on this sort of substrate, so these values' errors may be larger. The scale of As is set in a metallic crystal, and carries over to other materials less well. On such scales r²SCAN's binding energies of gases were off from measurements by -0.1 to +0.1 eV for Sn, -1.2 to -0.3 eV for Ti, -1.1 to -0.3 eV for Cr, +0.3 to +0.4 eV for Fe and +0.2 to +0.9 eV for Co (at most 0.3%), and no other element was tested. A distance between such a line and another element's has that error too, and shifts between like compounds should be surer. On the molecules by which we chose the PAW files, r²SCAN's shifts differed on average from those of all-electron PySCF, whose whole core relaxes, by 0.07 eV for As (3%; 3 molecules; 0.03 eV in the final-state part alone) and 0.34 eV for Ru (5%; 3 molecules; 0.07 eV in the final-state part alone). In tests on Al, Cu or Ru, a line moved by 0.02 eV on average and 0.07 at most with the holes twice as far apart, at the same coverage (6 holes, in PBEsol); by 0.01 eV on average and 0.02 at most with a finer k-mesh (6 holes, in PBEsol); by 0.04 eV on average and 0.14 at most with a cutoff of 600 eV and exact projectors (6 holes, in r²SCAN). At the top of a tall species the holes' distance moved one by 0.11 eV. No thicker slab of a metal was tested. No shift of a surface species from a free molecule was checked against measurements, and such a one also has the error of the face's vacuum level. The lines are for this coverage, and include the field of the species in the other cells. In three PBEsol tests outside metals, a quarter of the coverage moved a line by 0.14 to 0.37 eV, or 14 to 27% of the species' change to the vacuum level. A line also depends on its structure: bonds 0.02 Å shorter moved one molecule's Hf 4f by 0.22 eV.", "substrate": {"about": "Its own lines are of a hole in a supercell of 96 atoms of the bulk crystal, at the slab's calculated lattice. The scales' crystals have lattices of their own, so even a pure metal's line can differ a little from the one that sets its scale.", "binding_energy_eV": {"Ru 3d5/2": {"r²SCAN": 279.99, "RPBE": 280.0, "PBEsol": 279.99}}, "clean_face's_work_function_eV": {"r²SCAN": 5.05, "RPBE": 4.87, "PBEsol": 5.17}, "work_function_with_the_species_in_r²SCAN_eV": 5.04}, "lines": [{"line": "As 3d5/2", "atom": "As1", "which_is": "As, bonded to 3 Ru of the surface", "atoms_like_it_with_itself": 1, "bond_lengths_ang": {"surface Ru": [2.42, 2.42, 2.43]}, "height_over_the_clean_face's_outermost_heavy_atom_ang": 1.9, "binding_energy_eV": {"r²SCAN": 40.18, "RPBE": 40.32, "PBEsol": 40.36}, "shifts": [{"from": "free AsH3's As bonded to 3 H", "eV": {"r²SCAN": -3.72, "RPBE": -3.73, "PBEsol": -3.37}, "initial-state_part_in_r²SCAN_eV": 0.63, "final-state_part_in_r²SCAN_eV": -4.35}], "in_r²SCAN": {"bader_charge_without_and_with_the_hole_e": [0.01, -0.28], "species'_gain_of_bader_electrons_with_the_hole": 1.29, "correction_for_the_hole's_images_already_included_eV": 0.0}}, {"line": "Ru 3d5/2", "atom": "Ru2", "which_is": "surface Ru bonded to H and 9 Ru, and to As of the species", "atoms_like_it_with_itself": 3, "bond_lengths_ang": {"H": [1.83], "Ru": "2.61 to 2.81", "species As": [2.42]}, "height_over_the_clean_face's_outermost_heavy_atom_ang": 0.1, "binding_energy_eV": {"r²SCAN": 279.72, "RPBE": 279.72, "PBEsol": 279.71}, "shifts": [{"from": "the substrate's own line", "eV": {"r²SCAN": -0.28, "RPBE": -0.28, "PBEsol": -0.28}, "initial-state_part_in_r²SCAN_eV": -0.26, "final-state_part_in_r²SCAN_eV": -0.02}], "in_r²SCAN": {"bader_charge_without_and_with_the_hole_e": [0.0, -0.3], "correction_for_the_hole's_images_already_included_eV": 0.0}}, {"line": "Ru 3d5/2", "atom": "Ru3", "which_is": "surface Ru bonded to H and 9 Ru", "atoms_like_it_with_itself": 6, "bond_lengths_ang": {"H": [1.93], "Ru": "2.58 to 2.72"}, "height_over_the_clean_face's_outermost_heavy_atom_ang": 0.0, "binding_energy_eV": {"r²SCAN": 279.7, "RPBE": 279.7, "PBEsol": 279.71}, "shifts": [{"from": "the substrate's own line", "eV": {"r²SCAN": -0.3, "RPBE": -0.29, "PBEsol": -0.28}, "initial-state_part_in_r²SCAN_eV": -0.23, "final-state_part_in_r²SCAN_eV": -0.07}], "in_r²SCAN": {"bader_charge_without_and_with_the_hole_e": [0.02, -0.26], "correction_for_the_hole's_images_already_included_eV": 0.0}}], "agreement_of_the_functionals": {"shifts_whose_sign_they_agree_on": 3, "shifts_whose_sign_they_disagree_on": 0, "their_mean_span": "0.13 eV, or 9% of the shifts' mean size"}, "clean_face's_top_atoms'_binding_energies_in_r²SCAN_eV": ["Ru bonded to 9 Ru, 0.0 Å deep: 279.65", "Ru bonded to 12 Ru, 2.0 Å deep: 280.16"], "structure": {"about": "In Å, with z along the outward normal. The atoms with lines are numbered, and the rest of the species and the slab's nearest atoms follow.", "cell_ang": [[10.788, 0.0, 0.0], [-5.394, 9.343, 0.0], [0.0, 0.0, 19.0]], "atoms": ["As1 0.00 0.00 0.00", "Ru2 0.00 1.62 -1.80", "Ru3 1.36 3.90 -1.87", "H -0.01 3.12 -0.76", "Ru 1.40 -0.81 -1.81", "Ru -1.40 -0.82 -1.80", "Ru 0.00 4.66 -3.93", "Ru 2.70 4.67 -3.94", "Ru 1.35 2.33 -3.93", "Ru -1.34 2.33 -3.93", "Ru -1.36 3.90 -1.87", "Ru 2.69 6.21 -1.87", "Ru 4.03 3.90 -1.89", "Ru 0.00 0.00 -3.95", "Ru 0.00 6.23 -1.89", "Ru 2.73 1.58 -1.88", "Ru -2.73 1.57 -1.88", "H 2.69 -1.56 -0.77", "H -2.71 -1.56 -0.76"]}, "run_times": ["the ground state of a slab in VASP, in PBEsol and then RPBE and then r²SCAN (68 atoms): 890 s on 16 vCPUs (AMD EPYC).", "a core hole of a slab in VASP, in PBEsol and then RPBE and then r²SCAN, 3 runs (68 atoms): 1,002 to 1,685 s each on 16 vCPUs (AMD EPYC, Intel Xeon)."]}